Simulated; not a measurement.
{"material": "CuZn(110) on HfSi₂(101) (C49 structure)", "family": "metal films on silicides and a germanide", "design": {"metal": "CuZn(110)", "substrate": "HfSi2(101)"}, "interface": "CuZn(110) on HfSi₂(101) (C49 structure)", "metal_structure": "caesium chloride", "model": "A clean film on a clean face, at 0 K. It is strained to a common cell with at least six of its atoms to a layer, and never to a smaller one or a multiple of that, even where the two lattices match, so it usually meets the face at many different sites. The work of adhesion is the work to part them, or twice the metal's surface energy if that is less. The contact angle follows from it by the Young–Dupré equation.", "method": "r²SCAN+rVV10 with PAW at 450 eV, in the DFT code. The learned potential PET-MAD searched for the face's reconstruction and the film's placing, and DFT relaxed the lowest that it found, with the ceramic's lower half held and the film's outer layers rigid. There is no dipole correction. Each material's crystal and surface energy, and an insulator's band edges, were calculated once beforehand, and aren't among this design's timed runs.", "check_against_measurements": {"summary": "No measurement of wetting was found for these crystals, so the values are unchecked. On insulating oxides and halides, the same method's changes were 0.73 J/m² off, against 0.84 for predicting none.", "properties": {}}, "warnings": ["The film is perfectly ordered, and none of its elements is let gather at a face. Its contact angle is only formal."], "work_of_adhesion_J_per_m2": 2.39, "work_to_part_J_per_m2": 2.39, "work_to_part_before_sides_relax_J_per_m2": 2.77, "work_to_part_by_PET_MAD_J_per_m2": 2.07, "given_back_as_sides_relax_J_per_m2": {"film": 0.3, "ceramic": 0.09}, "contact_angle_degrees": 61, "metal_surface_energy_J_per_m2": 1.61, "ceramic_surface_energy_mean_of_both_faces_J_per_m2": 1.95, "first_layer_above_highest_ceramic_atom_angstrom": 1.77, "first_layer_to_nearest_ceramic_atom": {"Cu–Hf": {"least_angstrom": 2.77, "mean_angstrom": 3.12, "film_atoms": 6, "film_atoms_near_the_least": 3, "near_means_within_angstrom": 0.35}, "Cu–Si": {"least_angstrom": 2.34, "mean_angstrom": 2.42, "film_atoms": 6, "film_atoms_near_the_least": 6, "near_means_within_angstrom": 0.35}, "Zn–Hf": {"least_angstrom": 2.63, "mean_angstrom": 3.12, "film_atoms": 6, "film_atoms_near_the_least": 3, "near_means_within_angstrom": 0.35}, "Zn–Si": {"least_angstrom": 2.48, "mean_angstrom": 2.8, "film_atoms": 6, "film_atoms_near_the_least": 4, "near_means_within_angstrom": 0.35}}, "in_the_top_angstrom_of_a_cell_of_the_bare_face": "4 Si and 2 Hf", "area_angstrom2": 74.9, "film_principal_strains": [0.0237, 0.0203], "angle_as_laid_between_film_shortest_in_plane_bond_and_face_shortest_repeat_degrees": 0.0, "k_mesh": [5, 2, 1], "crystals": ["HfSi₂ is indexed in Cmcm, with a = 3.652 Å, b = 14.527 Å, c = 3.636 Å, as DFT relaxed it. It started from the Crystallography Open Database's entry 1538646, which PET-MAD relaxed first.", "CuZn is indexed in Pm-3m, with a = 2.906 Å, as DFT relaxed it. It started from the Crystallography Open Database's entry 9008814, which PET-MAD relaxed first."], "structure_relaxed_by_PET_MAD": {"cell_angstrom": [[5.153, 0.0, 0.0], [0.0, 14.527, 0.0], [0.0, 0.0, 27.016]], "elements": ["Hf", "Hf", "Si", "Si", "Si", "Si", "Hf", "Si", "Si", "Hf", "Si", "Si", "Hf", "Hf", "Si", "Si", "Si", "Si", "Hf", "Hf", "Si", "Si", "Si", "Si", "Hf", "Hf", "Si", "Si", "Si", "Si", "Hf", "Hf", "Si", "Si", "Si", "Si", "Hf", "Si", "Si", "Hf", "Si", "Si", "Zn", "Zn", "Zn", "Zn", "Zn", "Zn", "Cu", "Cu", "Cu", "Cu", "Cu", "Cu", "Zn", "Zn", "Zn", "Zn", "Zn", "Zn", "Cu", "Cu", "Cu", "Cu", "Cu", "Cu", "Zn", "Zn", "Zn", "Zn", "Zn", "Zn", "Cu", "Cu", "Cu", "Cu", "Cu", "Cu", "Zn", "Zn", "Zn", "Zn", "Zn", "Zn", "Cu", "Cu", "Cu", "Cu", "Cu", "Cu"], "positions_angstrom": [[0.655, 8.735, 5.807], [3.231, 13.056, 5.807], [0.662, 13.846, 5.5], [3.239, 7.946, 5.5], [0.725, 3.735, 5.818], [3.301, 3.53, 5.82], [1.899, 1.503, 6.955], [1.894, 6.382, 6.636], [1.949, 10.889, 6.901], [4.474, 5.761, 6.955], [4.47, 0.881, 6.636], [4.525, 10.902, 6.9], [3.26, 8.751, 8.207], [0.684, 13.039, 8.206], [3.286, 13.832, 8.241], [0.71, 7.957, 8.241], [3.227, 3.634, 8.236], [0.65, 3.629, 8.235], [4.534, 1.532, 9.508], [1.958, 5.732, 9.508], [4.534, 6.486, 9.508], [1.958, 0.777, 9.508], [4.534, 10.891, 9.508], [1.958, 10.899, 9.508], [0.643, 8.761, 10.819], [3.228, 13.035, 10.806], [0.629, 13.826, 10.743], [3.19, 7.945, 10.78], [0.665, 3.613, 10.83], [3.246, 3.618, 10.811], [1.97, 1.5, 12.129], [4.561, 5.742, 12.058], [2.012, 6.329, 12.321], [4.538, 0.748, 12.284], [1.975, 10.89, 12.029], [4.54, 10.915, 12.101], [3.274, 8.748, 13.215], [3.3, 13.543, 13.551], [3.072, 3.772, 13.299], [0.737, 13.047, 13.158], [0.67, 7.909, 13.448], [0.632, 3.579, 13.344], [3.218, 16.561, 15.208], [4.726, 14.179, 15.509], [6.889, 19.147, 15.398], [3.05, 24.011, 15.749], [4.507, 21.405, 15.286], [6.733, 26.2, 15.396], [5.815, 16.625, 15.29], [2.058, 14.334, 15.385], [4.36, 18.878, 15.185], [5.632, 23.844, 15.39], [2.014, 21.697, 15.383], [4.259, 25.842, 14.574], [4.826, 17.817, 17.404], [6.402, 15.444, 17.441], [3.125, 20.228, 17.311], [4.709, 25.186, 17.342], [6.552, 22.708, 17.508], [3.182, 27.483, 17.353], [3.79, 15.429, 17.395], [5.792, 27.509, 17.434], [2.243, 17.775, 17.435], [4.036, 22.621, 17.481], [5.681, 20.278, 17.266], [2.083, 25.15, 17.576], [3.156, 16.682, 19.46], [4.873, 14.26, 19.46], [6.591, 19.103, 19.46], [3.156, 23.945, 19.46], [4.873, 21.524, 19.46], [6.591, 26.366, 19.46], [5.732, 16.682, 19.46], [2.297, 14.26, 19.46], [4.015, 19.103, 19.46], [5.732, 23.945, 19.46], [2.297, 21.524, 19.46], [4.015, 26.366, 19.46], [4.873, 17.892, 21.516], [6.591, 15.471, 21.516], [3.156, 20.313, 21.516], [4.873, 25.156, 21.516], [6.591, 22.734, 21.516], [3.156, 27.577, 21.516], [4.015, 15.471, 21.516], [5.732, 27.577, 21.516], [2.297, 17.892, 21.516], [4.015, 22.734, 21.516], [5.732, 20.313, 21.516], [2.297, 25.156, 21.516]]}, "structure_relaxed_by_DFT": {"cell_angstrom": [[5.153, 0.0, 0.0], [0.0, 14.527, 0.0], [0.0, 0.0, 27.016]], "elements": ["Hf", "Hf", "Si", "Si", "Si", "Si", "Hf", "Si", "Si", "Hf", "Si", "Si", "Hf", "Hf", "Si", "Si", "Si", "Si", "Hf", "Hf", "Si", "Si", "Si", "Si", "Hf", "Hf", "Si", "Si", "Si", "Si", "Hf", "Hf", "Si", "Si", "Si", "Si", "Hf", "Si", "Si", "Hf", "Si", "Si", "Zn", "Zn", "Zn", "Zn", "Zn", "Zn", "Cu", "Cu", "Cu", "Cu", "Cu", "Cu", "Zn", "Zn", "Zn", "Zn", "Zn", "Zn", "Cu", "Cu", "Cu", "Cu", "Cu", "Cu", "Zn", "Zn", "Zn", "Zn", "Zn", "Zn", "Cu", "Cu", "Cu", "Cu", "Cu", "Cu", "Zn", "Zn", "Zn", "Zn", "Zn", "Zn", "Cu", "Cu", "Cu", "Cu", "Cu", "Cu"], "positions_angstrom": [[0.655, 8.735, 5.807], [3.231, 13.056, 5.807], [0.662, 13.846, 5.5], [3.239, 7.946, 5.5], [0.725, 3.735, 5.818], [3.301, 3.53, 5.82], [1.899, 1.503, 6.955], [1.894, 6.382, 6.636], [1.949, 10.889, 6.901], [4.474, 5.761, 6.955], [4.47, 0.881, 6.636], [4.525, 10.902, 6.9], [3.26, 8.751, 8.207], [0.684, 13.039, 8.206], [3.286, 13.832, 8.241], [0.71, 7.957, 8.241], [3.227, 3.634, 8.236], [0.65, 3.629, 8.235], [4.534, 1.532, 9.508], [1.958, 5.732, 9.508], [4.534, 6.486, 9.508], [1.958, 0.777, 9.508], [4.534, 10.891, 9.508], [1.958, 10.899, 9.508], [0.657, 8.761, 10.837], [3.225, 13.039, 10.825], [0.622, 13.843, 10.743], [3.206, 7.953, 10.784], [0.648, 3.625, 10.831], [3.236, 3.6, 10.809], [1.954, 1.5, 12.157], [4.56, 5.726, 12.101], [2.023, 6.365, 12.319], [4.531, 0.762, 12.29], [1.963, 10.894, 12.04], [4.541, 10.923, 12.131], [3.285, 8.778, 13.223], [3.3, 13.51, 13.53], [2.997, 3.797, 13.298], [0.726, 13.053, 13.164], [0.686, 7.948, 13.439], [0.567, 3.512, 13.382], [3.143, 16.581, 15.194], [4.694, 14.204, 15.468], [6.784, 19.151, 15.388], [3.099, 23.974, 15.763], [4.537, 21.385, 15.242], [6.877, 26.141, 15.3], [5.742, 16.613, 15.343], [2.046, 14.346, 15.335], [4.257, 18.882, 15.189], [5.664, 23.8, 15.409], [2.029, 21.696, 15.349], [4.346, 25.844, 14.681], [4.827, 17.862, 17.391], [6.425, 15.422, 17.42], [3.12, 20.224, 17.267], [4.725, 25.202, 17.312], [6.595, 22.729, 17.485], [3.184, 27.518, 17.329], [3.825, 15.464, 17.356], [5.803, 27.482, 17.306], [2.242, 17.77, 17.384], [4.079, 22.601, 17.444], [5.688, 20.343, 17.272], [2.091, 25.186, 17.529], [3.146, 16.685, 19.411], [4.864, 14.264, 19.411], [6.581, 19.106, 19.411], [3.146, 23.948, 19.411], [4.864, 21.527, 19.411], [6.581, 26.37, 19.411], [5.723, 16.685, 19.411], [2.287, 14.264, 19.411], [4.005, 19.106, 19.411], [5.723, 23.948, 19.411], [2.287, 21.527, 19.411], [4.005, 26.37, 19.411], [4.864, 17.896, 21.466], [6.581, 15.474, 21.466], [3.146, 20.317, 21.466], [4.864, 25.159, 21.466], [6.581, 22.738, 21.466], [3.146, 27.58, 21.466], [4.005, 15.474, 21.466], [5.723, 27.58, 21.466], [2.287, 17.896, 21.466], [4.005, 22.738, 21.466], [5.723, 20.317, 21.466], [2.287, 25.159, 21.466]]}, "run_times": ["search of a film's placings with PET-MAD (90 atoms): 95 s on 16 vCPUs (AMD EPYC).", "r²SCAN+rVV10 relaxation of a slab, 5 runs (42 to 90 atoms): 42 to 828 s each on 16 vCPUs (AMD EPYC, Intel Xeon)."]}